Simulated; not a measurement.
{"series": "surface segregation, as the crystal changes (dopant: Sc; its sublattice: cation sites; face: (10-10); cover: none)", "what_changes": "the crystal", "about": "These values are gathered from the members' own records, and the series may have further members that aren't given here. A pair of members is compared in the methods that have both. The methods disagree on it if two put it in opposite orders, each by more than any stated margin, and it's otherwise too close to tell if one is within that margin. Signs are counted likewise. A percentage is null where the mean size is within the margin. Agreement between methods doesn't show that they're right.", "quantities": [{"quantity": "the segregation energy from a deep layer to the lowest site in the outermost layer of the atoms that it replaces, with any cover left in place, in eV", "methods_and_checks": ["Plane-wave PAW DFT on slabs in the DFT code, with no zero-point terms. The structures were relaxed with r²SCAN+rVV10, and any other method is a single point on those. This sort of step missed our check against measurements. Against 6 measured segregation enthalpies on Si(001) and Ge(001), r²SCAN+rVV10 was off by 0.29 eV on average (53% of their mean size), and too low in 4. On the same structures the error was 0.30 eV (53%) in HSE06-D3(BJ), 0.26 eV (47%) in rev-vdW-DF2, 0.28 eV (51%) in RPBE. Of 9 differences over 0.3 eV between those cases, r²SCAN+rVV10 had the right sign in 8, and was off by 0.39 eV (72%) on average. The references are all one laboratory's, from growth that may not have reached equilibrium, and no compound was checked. RPBE has no dispersion term, so can put a state that dispersion binds, as it does a large adsorbed molecule, far too high. The methods' agreement is therefore also counted without it. "], "members": [{"member": "AlN", "r²SCAN+rVV10": -1.13, "HSE06-D3(BJ)": -1.03, "rev-vdW-DF2": -1.1, "RPBE": -1.16, "ωB97M-V": -1.09}, {"member": "GaN", "r²SCAN+rVV10": -0.59, "HSE06-D3(BJ)": -0.43, "rev-vdW-DF2": -0.54, "RPBE": -0.52, "ωB97M-V": -0.54}, {"member": "InN", "r²SCAN+rVV10": 0.01, "HSE06-D3(BJ)": 0.11, "rev-vdW-DF2": 0.08, "RPBE": 0.09}], "agreement": {"margin": 0.03, "all methods but RPBE": {"on_each_member's_sign": {"agree": 2, "disagree": 0, "too_close_to_tell": 1}, "on_each_pair's_order": {"agree": 3, "disagree": 0}}, "all methods": {"on_each_member's_sign": {"agree": 2, "disagree": 0, "too_close_to_tell": 1}, "on_each_pair's_order": {"agree": 3, "disagree": 0}}, "HSE06-D3(BJ) against r²SCAN+rVV10": {"on_each_member's_sign": {"agree": 2, "disagree": 0, "too_close_to_tell": 1}, "on_each_pair's_order": {"agree": 3, "disagree": 0}, "mean_difference": 0.12, "mean_absolute_difference_as_percent_of_the_mean_size": 20.8, "mean_absolute_difference_in_changes_between_members_as_percent_of_their_mean_size": 5.3}, "rev-vdW-DF2 against r²SCAN+rVV10": {"on_each_member's_sign": {"agree": 2, "disagree": 0, "too_close_to_tell": 1}, "on_each_pair's_order": {"agree": 3, "disagree": 0}, "mean_difference": 0.05, "mean_absolute_difference_as_percent_of_the_mean_size": 8.7, "mean_absolute_difference_in_changes_between_members_as_percent_of_their_mean_size": 3.5}, "ωB97M-V against r²SCAN+rVV10": {"on_each_member's_sign": {"agree": 2, "disagree": 0}, "on_each_pair's_order": {"agree": 1, "disagree": 0}, "mean_difference": 0.045, "mean_absolute_difference_as_percent_of_the_mean_size": 5.2, "mean_absolute_difference_in_changes_between_members_as_percent_of_their_mean_size": 1.9}, "RPBE against r²SCAN+rVV10": {"on_each_member's_sign": {"agree": 2, "disagree": 0, "too_close_to_tell": 1}, "on_each_pair's_order": {"agree": 3, "disagree": 0}, "mean_difference": 0.04, "mean_absolute_difference_as_percent_of_the_mean_size": 10.4, "mean_absolute_difference_in_changes_between_members_as_percent_of_their_mean_size": 9.6}}}, {"quantity": "the segregation energy from a deep layer to the lowest site in the second outermost layer of the atoms that it replaces, with any cover left in place, in eV", "methods_and_checks": ["Plane-wave PAW DFT on slabs in the DFT code, with no zero-point terms. The structures were relaxed with r²SCAN+rVV10, and any other method is a single point on those. This sort of step missed our check against measurements. Against 6 measured segregation enthalpies on Si(001) and Ge(001), r²SCAN+rVV10 was off by 0.29 eV on average (53% of their mean size), and too low in 4. On the same structures the error was 0.30 eV (53%) in HSE06-D3(BJ), 0.26 eV (47%) in rev-vdW-DF2, 0.28 eV (51%) in RPBE. Of 9 differences over 0.3 eV between those cases, r²SCAN+rVV10 had the right sign in 8, and was off by 0.39 eV (72%) on average. The references are all one laboratory's, from growth that may not have reached equilibrium, and no compound was checked. RPBE has no dispersion term, so can put a state that dispersion binds, as it does a large adsorbed molecule, far too high. The methods' agreement is therefore also counted without it. "], "members": [{"member": "AlN", "r²SCAN+rVV10": -0.14, "HSE06-D3(BJ)": -0.11, "rev-vdW-DF2": -0.13, "RPBE": -0.15, "ωB97M-V": -0.14}, {"member": "GaN", "r²SCAN+rVV10": -0.17, "HSE06-D3(BJ)": -0.12, "rev-vdW-DF2": -0.16, "RPBE": -0.13, "ωB97M-V": -0.17}, {"member": "InN", "r²SCAN+rVV10": -0.16, "HSE06-D3(BJ)": -0.14, "rev-vdW-DF2": -0.15, "RPBE": -0.09}], "agreement": {"margin": 0.03, "all methods but RPBE": {"on_each_member's_sign": {"agree": 3, "disagree": 0}, "on_each_pair's_order": {"agree": 0, "disagree": 0, "too_close_to_tell": 3}}, "all methods": {"on_each_member's_sign": {"agree": 3, "disagree": 0}, "on_each_pair's_order": {"agree": 0, "disagree": 0, "too_close_to_tell": 3}}, "HSE06-D3(BJ) against r²SCAN+rVV10": {"on_each_member's_sign": {"agree": 3, "disagree": 0}, "on_each_pair's_order": {"agree": 0, "disagree": 0, "too_close_to_tell": 3}, "mean_difference": 0.0333, "mean_absolute_difference_as_percent_of_the_mean_size": 21.3, "mean_absolute_difference_in_changes_between_members_as_percent_of_their_mean_size": null}, "rev-vdW-DF2 against r²SCAN+rVV10": {"on_each_member's_sign": {"agree": 3, "disagree": 0}, "on_each_pair's_order": {"agree": 0, "disagree": 0, "too_close_to_tell": 3}, "mean_difference": 0.01, "mean_absolute_difference_as_percent_of_the_mean_size": 6.4, "mean_absolute_difference_in_changes_between_members_as_percent_of_their_mean_size": null}, "ωB97M-V against r²SCAN+rVV10": {"on_each_member's_sign": {"agree": 2, "disagree": 0}, "on_each_pair's_order": {"agree": 0, "disagree": 0, "too_close_to_tell": 1}, "mean_difference": 0.0, "mean_absolute_difference_as_percent_of_the_mean_size": 0.0, "mean_absolute_difference_in_changes_between_members_as_percent_of_their_mean_size": null}, "RPBE against r²SCAN+rVV10": {"on_each_member's_sign": {"agree": 3, "disagree": 0}, "on_each_pair's_order": {"agree": 0, "disagree": 0, "too_close_to_tell": 3}, "mean_difference": 0.0333, "mean_absolute_difference_as_percent_of_the_mean_size": 25.5, "mean_absolute_difference_in_changes_between_members_as_percent_of_their_mean_size": null}}}]}